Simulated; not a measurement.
{"formula": "YRu4P12", "space_group": "Im-3", "property": "surface energy and work function", "of": {"face": "(1 1 0)", "terminations": ["2 P, with Ru2P2 at 0.81 Å beneath it as cut", "P, with 2 P at 0.41 Å beneath it as cut"]}, "method": {"name": "r²SCAN on a slab", "program": "dft", "known_error": "In our r²SCAN tests, work functions were 0.2 eV too low on average and up to 0.7 (37 faces of 16 crystals), and five elements' mean surface energies within 21% of measurement; compounds' are untested."}, "notes": ["The surface stress is rough: in our test on one face of a metal, it went from 0.8 to 1.9 N/m with the mesh and the thickness.", "The cut breaks 8.7 Ru–P (2.35 Å), 6.5 Y–P (3.10 Å) and 4.4 P–P (2.30 Å) bonds per nm², for the two new faces together.", "The slab's two sides differ, so its energy and stress are their means, and any pair of numbers is in the order of the terminations.", "The slab is bare and stoichiometric. A learned potential (PET-OMat) chose its cut and starting positions, from which r²SCAN relaxed it, with its middle held. A reconstruction may have been missed, and no other thickness was tried."], "values": {"mean_surface_energy_J_per_m2": 1.56, "work_function_eV": [4.86, 4.74], "mean_tensile_surface_stress_averaged_over_directions_N_per_m": -0.3, "outer_atoms_move_out_from_slab_middle_A": [{"P": -0.14}, {"P": -0.26}]}, "structure": {"cell": {"a": 8.051}, "sites": [["Y", "2a", 0, 0, 0], ["Ru", "8c", 0.25, 0.25, 0.25], ["P", "24g", 0, 0.1426, 0.357]], "relaxed_in": "r²SCAN", "starting_structure": "a calculated one from the Materials Cloud three-dimensional crystals database, as copied in the data set Massive Atomic Diversity", "slab": {"atoms": 34, "thickness_A": 11.4, "surface_cell": {"a": 6.97, "b": 6.97, "gamma": 109.5}}}, "ground_state": {"method": "r²SCAN", "program": "dft", "energy_above_hull_meV_per_atom": 50, "magnetic_order": "none"}, "notes_on_the_results": {"notes": ["Another cut of this face gives 1.62 J/m², as the mean of its two sides."]}, "run_times": {"this_property": ["The learned potential PET-OMat, first guess at the structure, which DFT may not use (17 atoms): 8 s on 4 vCPUs (Intel Xeon).", "The learned potential PET-OMat, screening and relaxations of candidate slabs, 4 runs: from 63 s (at most 112 atoms, 1 face) to 3.3 min (at most 112 atoms, 7 faces) on 16 vCPUs, summing to 8.9 min.", "r²SCAN relaxation in a fixed cell, 5 runs (cell with vacuum): from 44 s (51 atoms, 25 k-points, 6 steps) to 3.8 min (68 atoms, 24 k-points, 9 steps) on 16 vCPUs (AMD EPYC), summing to 11 min.", "r²SCAN single point, 9 runs: from 38 s (17 atoms, 768 k-points) to 2.7 min (68 atoms, 40 k-points, cell with vacuum) on 16 vCPUs (AMD EPYC), summing to 14 min.", "Together these used 9.0 vCPU-hours.", "These runs were for 5 cuts of its faces together."]}}